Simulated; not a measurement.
{"formula": "KCoCdH6", "space_group": "P312", "property": "band gap", "method": {"name": "HSE06, without phonons or spin–orbit coupling, but for the values that name the coupling", "program": "dft", "known_error": "In our tests on eight compounds of Cr, Fe, Co or Ni without moments, HSE06's gap was always wider than the measured one, by 0.5 to 2.3 eV, about as much as it lay above plain r²SCAN's."}, "notes": ["If this gap lies between the filled and the empty d levels of Co, HSE06 may overstate it, since in pyrite it sets such levels over 1 eV farther apart than GW does (Zhang and Jiang, 2021, Front. Chem. 9, 747972).", "HSE06's band edges were sought on its k-mesh, at points where the ground state's bands lie at or near their edges, and where its own levels pointed to a narrower gap. So a place that symmetry doesn't fix is usually taken from those bands, and is only rough.", "Coordinates of k are in the reciprocal axes of the conventional cell.", "The remaining notes are on the crystal's structure and ground state.", "r²SCAN puts the magnetic metals Cr, Fe and Co too low in energy beside many of their compounds, so this crystal's energy above the hull may be too high."], "structure": {"cell": {"a": 4.724, "c": 5.567}, "sites": [["K", "1a", 0, 0, 0], ["Co", "1d", "1/3", "2/3", 0.5], ["Cd", "1f", "2/3", "1/3", 0.5], ["H", "6l", 0.0811, 0.4126, 0.3271]], "relaxed_in": "r²SCAN", "starting_structure": "a calculated one from the Alexandria database"}, "values": {"band_gap_eV": 3.43, "gap_type": "indirect", "valence_top_at": "near k = (0, 0, 0.25)", "conduction_bottom_at": "near k = (0.33, 0.33, 0.42)", "least_direct_gap_eV": 4.12, "least_direct_gap_at": "near k = (0.33, 0.33, 0.42)", "band_gap_with_spin_orbit_eV": 3.38}, "ground_state": {"method": "r²SCAN", "program": "dft", "energy_above_hull_meV_per_atom": 6, "band_gap_eV": 2.24, "magnetic_order": "none"}, "notes_on_the_results": {"notes": ["The gap with spin–orbit coupling is HSE06's, less the 0.05 eV that the coupling takes from the gap in r²SCAN on this structure."]}, "run_times": {"this_property": ["HSE06 single point with band energies (9 atoms, 100 k-points, bands at 4 k-points): 8 s on 16 vCPUs (AMD EPYC).", "r²SCAN+SOC single point with band energies (9 atoms, 100 k-points, with a search for the band edges over many further k-points): 14 s on 16 vCPUs (Intel Xeon).", "Together these used 5.9 vCPU-minutes.", "Of these, the runs added for a study of the band edges with spin–orbit coupling (methods run: r²SCAN+SOC) used 3.7 vCPU-minutes.", "A calculation may also rest on runs that weren't added for it."]}}